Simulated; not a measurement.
{"formula": "Hf5Co3", "space_group": "P6_3/mcm", "property": "magnetic ground state among collinear orders", "method": {"name": "r²SCAN", "program": "dft", "known_error": "On metals of V to Ni other than oxides and halides in our tests, it told rightly whether a magnet has a net moment or is an antiferromagnet in 82 of 96, made strong magnets' net moments 14% too large on average, and gave moments to 13 of 22 that have no magnetic order. Its competing phases and elements may have used any of our builds. Put on one zero, their energies agreed within 0.13 meV per atom in nine of ten, but about one magnetic run in fifty ended in another state."}, "notes": ["The moments are spins alone, and a site's is that within a sphere whose radius is about 0.4 of its atom's shortest bond.", "The values with spin–orbit coupling rest on a further run, with no atom moved and the spins started along c. All the others leave it out.", "The polarisation is averaged over about 0.1 eV.", "Moments that are too large can reverse the polarisation's sign, as they do in iron.", "r²SCAN puts the magnetic metals Cr, Fe and Co too low in energy beside many of their compounds, so one that has been made can seem unstable, most of all where that element is among its competing phases."], "caution": "Some of these results are doubtful; see the notes after them.", "structure": {"cell": {"a": 7.569, "c": 5.516}, "sites": [["Hf", "4d", "1/3", "2/3", 0], ["Hf", "6g", 0.2432, 0, 0.25], ["Co", "6g", 0.5988, 0, 0.25]], "relaxed_in": "r²SCAN", "starting_structure": "a guess, made by putting other elements into another crystal's structure, and relaxing or resizing it with learned potentials"}, "values": {"magnetic_order": "ferrimagnetic", "kind_of_order_is_decided_in_this_method": false, "net_moment_μB_per_formula_unit": 0.0, "site_moments_μB": {"Co": [0.24, -0.42]}, "spin_polarisation_at_fermi_level_percent": 1, "with_spin_orbit": {"sizes_of_spin_moments_μB": {"Co": 0.12}}, "without_it_on_the_same_k_points": {"sizes_of_spin_moments_μB": {"Co": {"from": 0.15, "to": 0.28}}}, "list_of_orders": [{"order": "the ground state's order (spins opposed in 2/3 of the Co–Co pairs at 4.00 Å)", "energy_meV_per_magnetic_atom": -0.3}, {"order": "spins opposed in all of the Co–Co pairs at 4.00 Å (0.4 μB on only 2/3 of the Co)", "energy_meV_per_magnetic_atom": -0.3}, {"order": "no moments", "energy_meV_per_magnetic_atom": 0}]}, "ground_state": {"method": "r²SCAN", "program": "dft", "energy_above_hull_meV_per_atom": 132}, "notes_on_the_results": {"notes": ["By their coarse meshes of k-points, the list's energies can be several meV off.", "The magnetic order is undecided, since the lowest states are too close to rank with confidence. The values are for one of them. Spins are parallel out to 3.14 Å, and opposed in 2/3 of the Co–Co pairs at 4.00 Å and in 2/3 at 4.10 Å. DFT often gives a metal weak moments that the real one lacks, so this one's may not be real.", "This is the lowest state found from 12 collinear starts. The list's distances and energies, per Co, are from rougher runs with fewer k-points, on the structure relaxed from parallel spins. With the full k-points, and relaxed only where that promised a gain, this state lies 0.4 meV per Co below the state without moments. Relaxing this order promised next to no gain, so its structure is the one to which the parallel start relaxed."]}}